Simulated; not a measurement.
{"material": "amorphous AlErO₃ on monolayer MoTe₂", "family": "amorphous insulators on monolayer channels", "design": {"channel": "MoTe2", "host": "Al", "guest": "Er", "share": 0.5, "nitrogen": 0}, "what": "one cell of amorphous AlErO₃", "formula": "Al22Er22O66", "method": "Quenched from the melt with the learned potential PET-MAD, which also gave the vibrations, and relaxed with its cell in r²SCAN (our DFT code). The gap with vibrations is from one snapshot, so its difference from the gap at rest is noisy. A gap is at Γ. It passes over one filled level for every 20 anions, and up to as many empty ones that are spread over fewer than ten atoms. The optical permittivity is from r²SCAN in VASP.", "check_against_measurements": {"summary": "This method failed its check, against 20 barriers for holes by photoemission on MoS₂ and WS₂ of one or more layers. A change of insulator was 1.31 eV off (root mean square), where 0.5 was allowed and predicting no change gives 1.28. The values were 1.0 eV off, and the worst, one each of TiO₂ and ZnO, 2.5 eV. Three changes of channel on silica were 0.95 eV off, against 0.57. Six conduction edges by internal photoemission were from 0.4 eV too low to 1.4 eV too high. These figures are from before hydrogen was tethered to the anions in the melt. The channel's gap, which the barrier for electrons subtracts, is unchecked, as are the density, the permittivity and the bonds.", "properties": {}}, "known_limit": "Where our DFT code holds a lanthanide's 4f shell in the core, it uses pslibrary's PAW files with an added f projector. That projector was set by agreement with VASP, so a repeat in VASP isn't wholly independent.", "caveats": ["The learned potential treated Er as Y. DFT has Er with its 4f shell in the core, so the edges leave out any 4f levels.", "By our own rule, a cell is partly crystallised if its cations' strongest Bragg peak is over half a perfect crystal's. Glassy ones have 0.15 to 0.4 of it, and some lie between.", "The hybrid's gaps of these glasses can miss those of real films by about 2 eV either way. Silica's is 9.9 eV against a measured 8.9 (Afanas'ev and Stesmans, 2000)."], "quench_ps": 14.1, "partly_crystallised": false, "density_g_cm3": 6.344, "optical_permittivity_zz": 3.291, "gap_ev": {"r2scan": 4.526, "hse06": 5.564, "dielectric_dependent_pbe0": 6.82, "dielectric_dependent_pbe0_with_vibrations": 6.572}, "cations": {"Al": {"anions_around": 4.273, "median_bond_angstrom": 1.78}, "Er": {"anions_around": 6.773, "median_bond_angstrom": 2.287}}, "largest_force_left_ev_angstrom": 0.036, "structure_from_learned_potential": {"lattice_angstrom": [[11.302, 0.0, 0.0], [0.0, 11.302, 0.0], [0.0, 0.0, 11.302]], "sites_fractional": [["O", 0.0601, 0.0856, 0.3302], ["Al", 0.8331, 0.8952, 0.3374], ["O", 0.3309, 0.3043, 0.8484], ["O", 0.3827, 0.0253, 0.054], ["Al", 0.103, 0.9346, 0.3522], ["O", 0.0705, 0.3224, 0.5859], ["Al", 0.7051, 0.8049, 0.5603], ["O", 0.1602, 0.7018, 0.5897], ["O", 0.9755, 0.2887, 0.8653], ["Er", 0.1975, 0.9789, 0.0105], ["O", 0.9496, 0.7474, 0.0612], ["Er", 0.8051, 0.6049, 0.0612], ["O", 0.4163, 0.0842, 0.7687], ["Er", 0.9355, 0.3966, 0.7041], ["O", 0.9774, 0.8328, 0.3408], ["O", 0.717, 0.3106, 0.3682], ["O", 0.846, 0.5005, 0.4844], ["Er", 0.8436, 0.89, 0.9673], ["Al", 0.223, 0.331, 0.5613], ["O", 0.808, 0.285, 0.591], ["O", 0.4203, 0.8267, 0.2067], ["Al", 0.7332, 0.3979, 0.4927], ["Al", 0.6627, 0.2651, 0.6591], ["O", 0.8168, 0.701, 0.8784], ["Er", 0.9703, 0.1736, 0.4898], ["O", 0.5747, 0.8866, 0.5492], ["O", 0.9683, 0.5199, 0.9744], ["O", 0.3791, 0.6912, 0.495], ["Al", 0.2954, 0.1794, 0.7688], ["Er", 0.5131, 0.5782, 0.5942], ["O", 0.2637, 0.3487, 0.4086], ["O", 0.1981, 0.9319, 0.2154], ["Er", 0.5227, 0.7953, 0.3777], ["O", 0.9854, 0.3194, 0.3374], ["O", 0.4988, 0.373, 0.2953], ["Er", 0.0386, 0.671, 0.2206], ["O", 0.2852, 0.475, 0.6013], ["Er", 0.9252, 0.1177, 0.1923], ["O", 0.7596, 0.4598, 0.7874], ["Al", 0.2689, 0.8149, 0.5024], ["O", 0.9756, 0.0545, 0.6436], ["Al", 0.7815, 0.613, 0.7562], ["Er", 0.9706, 0.6922, 0.5341], ["O", 0.2049, 0.705, 0.1131], ["O", 0.5738, 0.5947, 0.4108], ["O", 0.1646, 0.5078, 0.2219], ["O", 0.1788, 0.1804, 0.0449], ["Er", 0.3748, 0.2366, 0.0304], ["Al", 0.3666, 0.8141, 0.7766], ["O", 0.9808, 0.2768, 0.093], ["O", 0.4556, 0.153, 0.4082], ["O", 0.3187, 0.8833, 0.6448], ["O", 0.3781, 0.6562, 0.7396], ["Al", 0.8859, 0.9456, 0.7063], ["Er", 0.6593, 0.1292, 0.4075], ["O", 0.9903, 0.867, 0.8012], ["O", 0.1726, 0.5618, 0.8104], ["O", 0.3775, 0.588, 0.2596], ["O", 0.8324, 0.0437, 0.3953], ["O", 0.6524, 0.2463, 0.8096], ["O", 0.4977, 0.8663, 0.8362], ["O", 0.815, 0.9332, 0.1817], ["Er", 0.4936, 0.8438, 0.0233], ["Al", 0.936, 0.4666, 0.3581], ["O", 0.5612, 0.2858, 0.0206], ["O", 0.6466, 0.9754, 0.0137], ["Al", 0.2883, 0.5644, 0.1295], ["Er", 0.3843, 0.028, 0.2588], ["Al", 0.5473, 0.588, 0.0268], ["O", 0.7328, 0.1542, 0.1868], ["O", 0.8498, 0.8405, 0.5988], ["O", 0.6072, 0.5262, 0.158], ["O", 0.143, 0.9213, 0.5023], ["O", 0.8869, 0.5417, 0.2283], ["O", 0.7312, 0.7965, 0.4014], ["Al", 0.5164, 0.5254, 0.2869], ["Er", 0.2428, 0.5603, 0.4071], ["Al", 0.0568, 0.1771, 0.944], ["Er", 0.6652, 0.3344, 0.1748], ["O", 0.3241, 0.2151, 0.2233], ["O", 0.2014, 0.7501, 0.3538], ["O", 0.165, 0.1061, 0.8318], ["Er", 0.4333, 0.037, 0.574], ["O", 0.5829, 0.9868, 0.2754], ["O", 0.6365, 0.7149, 0.0353], ["O", 0.3005, 0.4231, 0.0583], ["O", 0.0452, 0.5714, 0.4055], ["O", 0.9869, 0.0436, 0.0076], ["Al", 0.2397, 0.605, 0.679], ["Al", 0.6804, 0.0126, 0.1586], ["Al", 0.6543, 0.3731, 0.9018], ["Er", 0.0271, 0.6764, 0.878], ["O", 0.9346, 0.5989, 0.7024], ["O", 0.6119, 0.1301, 0.6017], ["O", 0.5518, 0.4952, 0.9012], ["O", 0.2813, 0.197, 0.6145], ["O", 0.7698, 0.3973, 0.0153], ["O", 0.7717, 0.9764, 0.802], ["Al", 0.2728, 0.7904, 0.2228], ["Al", 0.9235, 0.3748, 0.9877], ["O", 0.2402, 0.8513, 0.8659], ["O", 0.4001, 0.6329, 0.0211], ["Al", 0.3904, 0.2798, 0.3477], ["Er", 0.5971, 0.0495, 0.8303], ["Er", 0.3453, 0.491, 0.8806], ["Er", 0.1463, 0.3153, 0.2081], ["O", 0.3671, 0.9198, 0.4199], ["Er", 0.139, 0.9544, 0.7034], ["O", 0.6047, 0.3959, 0.5857], ["O", 0.681, 0.6712, 0.6463]]}, "structure_after_r2scan": {"lattice_angstrom": [[11.264, -0.099, 0.101], [-0.099, 10.95, 0.099], [0.101, 0.099, 11.312]], "sites_fractional": [["O", 0.0618, 0.0881, 0.3309], ["Al", 0.8302, 0.8937, 0.3348], ["O", 0.3398, 0.3056, 0.8504], ["O", 0.3809, 0.0223, 0.0525], ["Al", 0.1039, 0.9324, 0.3541], ["O", 0.0672, 0.3242, 0.5802], ["Al", 0.7027, 0.8018, 0.559], ["O", 0.1612, 0.6863, 0.5845], ["O", 0.9778, 0.2894, 0.8655], ["Er", 0.1949, 0.9732, 0.0146], ["O", 0.9549, 0.7536, 0.0563], ["Er", 0.8105, 0.6084, 0.0589], ["O", 0.4198, 0.0825, 0.7655], ["Er", 0.9355, 0.3924, 0.7039], ["O", 0.9744, 0.8307, 0.337], ["O", 0.7173, 0.3156, 0.3693], ["O", 0.8435, 0.5115, 0.4805], ["Er", 0.8412, 0.8904, 0.9655], ["Al", 0.2207, 0.3226, 0.5608], ["O", 0.807, 0.2884, 0.5904], ["O", 0.4256, 0.8284, 0.2112], ["Al", 0.7296, 0.4055, 0.4931], ["Al", 0.6621, 0.2649, 0.6621], ["O", 0.823, 0.7003, 0.8759], ["Er", 0.9647, 0.1772, 0.4831], ["O", 0.5701, 0.8834, 0.5514], ["O", 0.9734, 0.5255, 0.9781], ["O", 0.3769, 0.689, 0.494], ["Al", 0.3004, 0.1785, 0.7725], ["Er", 0.5079, 0.5762, 0.5946], ["O", 0.2607, 0.3444, 0.4075], ["O", 0.2022, 0.9354, 0.218], ["Er", 0.5192, 0.7968, 0.3825], ["O", 0.9824, 0.3185, 0.3324], ["O", 0.5018, 0.3735, 0.2935], ["Er", 0.0407, 0.6724, 0.2158], ["O", 0.2908, 0.4657, 0.6], ["Er", 0.927, 0.1152, 0.1935], ["O", 0.7627, 0.4533, 0.7891], ["Al", 0.2646, 0.8111, 0.5061], ["O", 0.9763, 0.0614, 0.6397], ["Al", 0.7835, 0.6117, 0.755], ["Er", 0.9761, 0.6945, 0.5299], ["O", 0.2104, 0.7111, 0.1128], ["O", 0.5712, 0.5953, 0.4129], ["O", 0.1639, 0.5071, 0.2221], ["O", 0.1812, 0.176, 0.0508], ["Er", 0.3761, 0.2346, 0.0318], ["Al", 0.3581, 0.812, 0.781], ["O", 0.9875, 0.2759, 0.0903], ["O", 0.4556, 0.1528, 0.4114], ["O", 0.3122, 0.882, 0.6472], ["O", 0.3767, 0.6518, 0.7393], ["Al", 0.8857, 0.9452, 0.7012], ["Er", 0.6577, 0.1311, 0.4082], ["O", 0.9913, 0.8695, 0.7932], ["O", 0.1726, 0.5535, 0.8132], ["O", 0.3756, 0.5894, 0.2619], ["O", 0.8308, 0.0465, 0.3909], ["O", 0.648, 0.2406, 0.8129], ["O", 0.4899, 0.863, 0.8413], ["O", 0.8119, 0.9325, 0.1795], ["Er", 0.4938, 0.8468, 0.0265], ["Al", 0.9321, 0.4684, 0.355], ["O", 0.5623, 0.2855, 0.0292], ["O", 0.6454, 0.9822, 0.0121], ["Al", 0.2899, 0.5659, 0.1308], ["Er", 0.3868, 0.0283, 0.2598], ["Al", 0.5541, 0.5935, 0.0233], ["O", 0.7411, 0.1614, 0.1843], ["O", 0.8487, 0.8399, 0.5925], ["O", 0.6108, 0.5347, 0.1578], ["O", 0.1331, 0.912, 0.5064], ["O", 0.8861, 0.5454, 0.2247], ["O", 0.7227, 0.7976, 0.4001], ["Al", 0.517, 0.5304, 0.2862], ["Er", 0.2378, 0.5575, 0.4081], ["Al", 0.0593, 0.1787, 0.9507], ["Er", 0.6664, 0.3395, 0.1769], ["O", 0.3264, 0.2148, 0.223], ["O", 0.1984, 0.7501, 0.3548], ["O", 0.1679, 0.1063, 0.8395], ["Er", 0.4337, 0.0346, 0.5755], ["O", 0.5821, 0.9951, 0.2754], ["O", 0.6454, 0.7252, 0.0297], ["O", 0.3005, 0.4224, 0.0596], ["O", 0.0444, 0.5728, 0.4001], ["O", 0.9862, 0.0391, 0.0113], ["Al", 0.2396, 0.5935, 0.6791], ["Al", 0.6812, 0.0184, 0.1562], ["Al", 0.6555, 0.3704, 0.9049], ["Er", 0.0314, 0.6809, 0.8724], ["O", 0.9376, 0.5978, 0.6989], ["O", 0.6131, 0.1273, 0.6005], ["O", 0.5537, 0.4961, 0.902], ["O", 0.2719, 0.184, 0.6189], ["O", 0.772, 0.3998, 0.0167], ["O", 0.7713, 0.9731, 0.7992], ["Al", 0.277, 0.7905, 0.2267], ["Al", 0.9261, 0.3766, 0.9876], ["O", 0.2269, 0.8442, 0.8664], ["O", 0.4064, 0.639, 0.022], ["Al", 0.3901, 0.2799, 0.3474], ["Er", 0.5976, 0.0427, 0.8274], ["Er", 0.3479, 0.4949, 0.8853], ["Er", 0.1481, 0.3106, 0.2087], ["O", 0.3629, 0.9216, 0.4224], ["Er", 0.1376, 0.9668, 0.7021], ["O", 0.6019, 0.3975, 0.589], ["O", 0.6771, 0.6664, 0.6492]]}, "run_times": ["r²SCAN and HSE06 on the channel in our DFT code, 2 runs (3 to 12 atoms): 17 to 235 s each on 16 vCPUs (AMD EPYC, Intel Xeon).", "melt, quench and vibrations of the glass with PET-MAD, 6 runs (110 atoms): 2,322 to 3,211 s each on 4 vCPUs (AMD EPYC).", "r²SCAN relaxation of the glass in our DFT code, 6 runs (110 atoms): 105 to 1,560 s each on 16 vCPUs (AMD EPYC, Intel Xeon).", "levels of the glass in our DFT code, once with HSE06 and twice with dielectric-dependent PBE0, 6 runs (110 atoms): 203 to 401 s each on 16 vCPUs (AMD EPYC, Intel Xeon).", "melt and quench of the film with PET-MAD, 16 runs (162 atoms): 2,057 to 3,717 s each on 4 vCPUs (AMD EPYC).", "relaxation of the sheet on the film with PET-MAD and D3, 16 runs (198 atoms): 492 to 860 s each on 4 vCPUs (AMD EPYC, Intel Xeon).", "r²SCAN+rVV10 relaxation of the stack in our DFT code, 15 runs (198 atoms): 114 to 372 s each on 16 vCPUs (AMD EPYC, Intel Xeon).", "r²SCAN+rVV10 relaxation of the stack in our DFT code, with no result as it stopped with an error, 2 runs: 229 to 234 s each on 16 vCPUs (AMD EPYC)."]}